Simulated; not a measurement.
{"formula": "TaOSe", "space_group": "P2_1/c", "property": "Bader charges", "method": {"name": "r²SCAN+rVV10, with Bader's analysis of the density", "program": "our DFT code", "known_error": "In our tests on over 100 crystals, our DFT code's and VASP's mean charges of an element differed by 0.01 e in the median, and by about 0.3 e at most, in perchlorates, where our DFT code's match a calculation with all the electrons."}, "notes": ["A Bader charge is not an oxidation state: in a salt it's usually smaller, and in an alloy it also counts how the atoms share the space.", "Our own script averages the atoms' charges, and gives any maximum of the density on a bond between two like atoms of a non-metal or metalloid to those atoms.", "The values leave out spin–orbit coupling.", "The remaining notes are on the crystal's structure and ground state.", "The ground state's two gaps alone don't show whether spin–orbit coupling has inverted the bands."], "caution": "The crystal's structure or ground state is in some doubt; see the notes after the results.", "structure": {"cell": {"a": 6.324, "b": 6.475, "c": 5.527, "beta": 105.77}, "sites": [["Ta", "4e", 0.017, 0.1209, 0.2805], ["O", "4e", 0.1284, 0.633, 0.6308], ["Se", "4e", 0.3128, 0.0984, 0.6931]], "relaxed_in": "r²SCAN+rVV10", "starting_structure": "a calculated one from the Alexandria database"}, "values": {"mean_charges_e": {"Ta": 2.07, "O": -1.28, "Se": -0.79}, "mean_basin_volumes_Å3": {"Ta": 12.1, "O": 13.1, "Se": 29.2}}, "ground_state": {"method": "r²SCAN+rVV10", "program": "our DFT code", "energy_above_hull_meV_per_atom": 95, "magnetic_order": "none"}, "notes_on_the_results": {"notes": ["The remaining notes are on the crystal's structure and ground state.", "In r²SCAN+rVV10, a gap as narrow as this crystal's is often half the real one, or less."]}, "run_times": {"this_property": ["Our DFT code, r²SCAN+rVV10 single point with Bader charges (12 atoms, 180 k-points): 12 s on 16 vCPUs (AMD EPYC)."]}}